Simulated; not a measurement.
{"formula": "Ag2OsBr6", "space_group": "R-3", "property": "effective masses", "method": {"name": "r²SCAN+rVV10 without spin–orbit coupling or phonons, as the bare bands' conductivity masses, averaged over each edge's carriers at 300 K", "program": "The DFT code and BoltzTraP2 26.3.1"}, "notes": ["A carrier's mass is the harmonic mean over directions.", "The distance to the next band is the least at one k-point, among the states within 0.1 eV of the edge.", "The masses are averaged over magnetic domains.", "Spin–orbit coupling on its heavy atoms can change the masses markedly.", "The moments are held in their order, which a real crystal may have lost at 300 K. Another order, even of nearly the same energy, can halve or double a heavy mass.", "The remaining notes are on the crystal's structure and ground state.", "Without a U, the gap in r²SCAN+rVV10 of a compound with moments on an open d shell can be several times too narrow.", "The magnetic orders were compared without spin–orbit coupling, which is strong on Os, and can change which is lowest.", "r²SCAN+rVV10 can choose the wrong magnetic order, or give one to a crystal that really has none."], "caution": "Some of these results are doubtful; see the notes after them.", "values": {"electron_mass_mₑ": 4.4, "electron_masses_by_direction_mₑ": {"in the ab plane": 4.6, "along c": 4.2}, "electron_density_of_states_mass_mₑ": 3.8, "effective_density_of_conduction_states_at_300_K_per_cm3": 1.8e+20, "distance_to_the_next_conduction_band_of_its_spin_eV": 0.02, "hole_mass_mₑ": 4.1, "hole_masses_by_direction_mₑ": {"in the ab plane": 4.0, "along c": 4.2}, "hole_density_of_states_mass_mₑ": 5.8, "effective_density_of_valence_states_at_300_K_per_cm3": 3.5e+20, "distance_to_the_next_valence_band_of_its_spin_eV": 0.18}, "structure": {"cell": {"a": 6.862, "c": 17.364}, "sites": [["Ag", "6c", 0, 0, 0.3075], ["Os", "3a", 0, 0, 0], ["Br", "18f", 0.0307, 0.3104, 0.0829]], "relaxed_in": "r²SCAN+rVV10", "starting_structure": "a calculated one, made by putting other elements into a structure from the Materials Project or the Crystallography Open Database and relaxing it with the learned potential PET-OMat"}, "ground_state": {"method": "r²SCAN+rVV10", "program": "dft", "energy_above_hull_meV_per_atom": 2, "magnetic_order": "antiferromagnetic"}, "notes_on_the_results": {"notes": ["The gap of these bands, 0.23 eV, is well under HSE06's, 1.17, so their edges may be other states than the real ones, or have other shapes.", "The magnetic cell is twice as large as the crystal's primitive cell. That folds the bands, so the next band can be the same one, brought from another wavevector.", "The remaining notes are on the crystal's structure and ground state.", "The crystal's relaxation moved far from the starting structure.", "In its magnetic order, a distortion strains the crystal by up to 0.5% and shifts atoms by up to 0.04 Å, which is averaged out in the structure that is given."], "on_the_method": {"known_error": "We have no test on magnets or on bands as narrow as its electrons' and holes', whose masses depend strongly on the functional, and whose real carriers often hop as small polarons."}}, "run_times": {"this_property": ["r²SCAN+rVV10 single point with band energies, 6 runs (18 atoms, 216 k-points, spin-polarised): from 70 s (bands at 1 k-point) to 3.3 min (bands at 320 k-points) on 16 vCPUs (Intel Xeon), summing to 13 min.", "BoltzTraP2, band interpolation and Boltzmann transport (18 atoms, 10 bands, 587 irreducible k-points): 5 s on 4 vCPUs (Intel Xeon).", "Together these used 3.4 vCPU-hours."]}}